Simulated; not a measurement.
{"formula": "Y8RuCu2", "space_group": "C2/m", "property": "relaxed structure and formation energy", "method": {"name": "r²SCAN", "program": "dft", "known_error": "On alloys and other crystals with few anions or none in our tests, it missed measured formation enthalpies by 0.05 eV per atom and volumes by 1.5% on average. Its competing phases and elements may have used any of our builds. Put on one zero, their energies agreed within 0.13 meV per atom in nine of ten, but about one magnetic run in fifty ended in another state."}, "notes": ["A learned potential took the relaxation's first steps, and DFT finished it. No distortion of lower symmetry was looked for, except any that an order of spins or orbitals brings, so the crystal may be unstable against one.", "The hull is built from a list of measured and predicted phases of these elements, in the same method. Most of those were relaxed by a learned potential and then loosely by DFT, which in a few left the potential's cell as it was.", "In our tests the cohesive energies of 22 transition metals missed by 0.4 eV per atom on average, and a compound carries its elements' errors in proportion.", "The states at the Fermi level are averaged over about 0.1 eV.", "A label such as Y1 counts that element's sites, in the structure's order.", "The formation energy is relative to hcp Y (ferromagnetic in r²SCAN, unlike the real metal; the moments lower that metal by about 40 meV per Y atom), hcp Ru and fcc Cu.", "Our list of phases has no other structure of this formula, so none was compared."], "caution": "Some of these results are doubtful; see the notes after them.", "structure": {"cell": {"a": 17.311, "b": 5.145, "c": 6.685, "beta": 107.67}, "sites": [["Y", "4i", 0.0899, 0, 0.4374], ["Y", "4i", 0.1676, 0, 0.9758], ["Y", "4i", 0.3031, 0, 0.6779], ["Y", "4i", 0.4662, 0, 0.2031], ["Ru", "2a", 0, 0, 0], ["Cu", "4i", 0.3162, 0, 0.2809]], "relaxed_in": "r²SCAN", "before_relaxation": {"source": "a calculated one from the Alexandria database", "space_group": "C2/m", "cell": {"a": 17.312, "b": 5.137, "c": 6.733, "beta": 107.6}, "sites": [["Y", "4i", 0.0905, 0, 0.4395], ["Y", "4i", 0.167, 0, 0.9769], ["Y", "4i", 0.3025, 0, 0.6795], ["Y", "4i", 0.4674, 0, 0.2044], ["Ru", "2a", 0, 0, 0], ["Cu", "4i", 0.3168, 0, 0.2829]]}}, "values": {"formation_energy_eV_per_atom": -0.163, "energy_above_hull_meV_per_atom": 32, "cohesive_energy_eV_per_atom": 4.44, "band_gap_eV": 0.0, "states_at_fermi_level_per_eV_per_atom": 0.64, "unenhanced_sommerfeld_coefficient_mJ_per_K2_per_mol_of_atoms": 1.51, "density_g_per_cm3": 5.5, "volume_Å3_per_atom": 25.79, "magnetic_order": "ferromagnetic", "kind_of_order_is_decided_in_this_method": false, "net_moment_μB_per_formula_unit": 0.45, "dimensions_of_bonding": 3, "is_polar": false, "nearest_neighbours_Å": {"Y–Cu": 2.73, "Y–Ru": 2.87}, "neighbours": {"Y1": "1 Ru at 2.87 Å, 2 Cu at 3.31 Å and 7 Y at 3.39 to 3.55 Å", "Y2": "3 Cu (1 at 2.75 and 2 at 3.15 Å), 1 Ru at 2.95 Å and 6 Y at 3.39 to 3.51 Å", "Y3": "3 Cu (1 at 2.73 and 2 at 3.36 Å) and 8 Y at 3.39 to 3.61 Å", "Y4": "1 Cu at 2.80 Å, 2 Ru at 3.05 Å and 5 Y (1 at 3.27, 2 at 3.41 and 2 at 3.43 Å)", "Ru": "8 Y (2 at 2.87, 2 at 2.95 and 4 at 3.05 Å) [cube]", "Cu": "9 Y (3 at 2.73 to 2.80 and 6 at 3.15 to 3.36 Å)"}, "lowest_mixture_of_other_formulas": [{"formula": "YCu", "space_group": "Pnma", "share_of_atoms": 0.364, "formation_energy_eV_per_atom": -0.242, "structure_is_from": "the Materials Project"}, {"formula": "Y3Ru", "space_group": "Pnma", "share_of_atoms": 0.364, "formation_energy_eV_per_atom": -0.293, "structure_is_from": "the Materials Project"}, {"formula": "Y", "share_of_atoms": 0.273}], "energy_above_that_mixture_meV_per_atom": 32}, "notes_on_the_results": {"notes": ["The magnetic order is undecided, since a rougher run with opposed spins, which are slight within the atomic spheres, ended near or below parallel spins and wasn't followed up. DFT often gives a metal weak moments that the real one lacks, so this one's may not be real."]}, "run_times": {"relaxation_and_ground_state": ["The learned potential PET-MAD, first guess at the structure, which DFT may not use (11 atoms): 14 s on 4 vCPUs (AMD EPYC).", "r²SCAN single point, 2 runs (11 atoms): 16 s (144 k-points, light settings) and 23 s (36 k-points, spin-polarised) on 4 vCPUs (AMD EPYC).", "r²SCAN single point, 13 runs: from 10 s (11 atoms, 144 k-points, spin-polarised, light settings) to 76 s (22 atoms, 80 k-points, spin-polarised, light settings) on 16 vCPUs (AMD EPYC), summing to 5.3 min.", "r²SCAN relaxation, 2 runs (11 atoms, 144 k-points): 14 s (4 steps) and 40 s (spin-polarised, 6 steps) on 16 vCPUs (AMD EPYC).", "r²SCAN single point with band energies (11 atoms, 320 k-points, bands at 233 k-points, spin-polarised): 56 s on 16 vCPUs (AMD EPYC).", "Together these used 2.0 vCPU-hours."]}}